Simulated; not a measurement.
{"material": "amorphous Zr₆₇Al₃₃ oxide", "nominal_atomic_percent": {"Al": 11.64, "O": 64.73, "Zr": 23.63}, "how_its_cells_were_made": "The learned potential PET-MAD-S 1.6 cooled 6 melts of about 102 atoms (starting temperature 3600 to 3900 K) at 79 to 87 K/ps, with its pressure corrected to DFT's, to 45% of their starting temperature, and then to 300 K in a few ps. VASP, in r²SCAN+rVV10 without spin, then relaxed each glass's atoms and volume at 0 K. Springs kept the hot anions from pairing. So fast a quench leaves more disorder than a real glass has, and the composition may really crystallise or unmix.", "cell": "Number 4 of 6. One cell's values scatter about the glass's.", "atoms_in_the_cell": {"Al": 12, "O": 66, "Zr": 24}, "structure": {"method": "A learned potential's quench, last relaxed in r²SCAN+rVV10 by our DFT code.", "cubic_cell_side_angstrom": 10.797, "positions_angstrom": {"Al": [[5.86, 5.21, 4.58], [4.03, 0.54, 8.29], [2.13, 1.95, 0.5], [2.69, 4.57, 5.13], [6.19, 9.13, 8.66], [0.48, 0.12, 1.07], [4.49, 8.41, 0.36], [0.86, 0.34, 8.81], [1.9, 2.16, 6.67], [4.69, 2.98, 9.91], [6.41, 6.65, 2.26], [8.72, 1.1, 3.04]], "O": [[7.01, 2.03, 7.41], [3.54, 1.99, 7.37], [5.22, 8.05, 9.61], [1.55, 1.04, 5.32], [7.49, 0.43, 4.23], [2.08, 5.95, 4.22], [7.12, 5.91, 8.84], [9.88, 5.92, 3.46], [0.84, 4.3, 8.85], [2.75, 1.69, 2.21], [9.13, 3.62, 9.18], [8.74, 0.26, 6.7], [0.94, 6.69, 6.59], [8.15, 2.82, 3.21], [5.43, 3.91, 3.29], [5.92, 9.47, 5.14], [3.01, 3.02, 10.26], [9.25, 7.74, 10.42], [5.38, 10.34, 7.66], [6.93, 8.19, 2.73], [2.27, 0.1, 0.49], [9.53, 6.18, 8.31], [10.03, 0.95, 4.26], [3.56, 5.82, 9.64], [9.59, 3.52, 6.31], [7.01, 4.32, 5.73], [1.25, 9.03, 5.68], [3.66, 7.98, 6.91], [10.77, 9.71, 8.05], [0.15, 5.88, 0.18], [10.75, 3.58, 3.63], [9.23, 0.85, 9.41], [2.48, 10.45, 8.41], [7.28, 5.41, 3.31], [0.88, 7.33, 2.42], [9.34, 6.09, 5.78], [0.68, 1.38, 10.26], [2.81, 8.36, 1.0], [9.67, 8.85, 4.88], [4.9, 6.88, 1.19], [4.91, 6.47, 3.66], [0.44, 1.53, 7.55], [10.58, 9.71, 0.06], [9.23, 4.33, 1.08], [6.23, 6.74, 5.83], [10.09, 1.29, 1.74], [5.23, 4.01, 8.61], [1.65, 3.89, 6.36], [5.38, 1.79, 5.37], [7.67, 8.53, 7.85], [4.38, 4.7, 5.66], [7.14, 5.84, 0.73], [1.09, 10.51, 2.73], [1.48, 7.62, 9.41], [2.72, 3.12, 4.16], [0.88, 3.3, 0.95], [5.67, 1.85, 1.82], [4.49, 0.15, 3.48], [5.41, 4.01, 0.33], [4.96, 1.24, 9.72], [5.09, 9.88, 1.16], [7.15, 10.0, 9.86], [3.44, 8.58, 3.64], [7.7, 2.35, 0.34], [7.77, 0.04, 1.83], [2.35, 5.3, 1.5]], "Zr": [[10.55, 10.45, 5.72], [6.74, 0.36, 6.08], [3.05, 10.21, 2.29], [0.63, 7.87, 0.36], [9.08, 9.51, 9.34], [7.85, 6.63, 7.07], [8.88, 4.37, 4.45], [6.33, 9.96, 3.07], [9.02, 2.1, 7.74], [0.32, 5.04, 2.15], [4.43, 2.19, 3.49], [9.78, 2.58, 0.04], [5.49, 3.32, 6.76], [6.54, 0.73, 0.35], [1.84, 8.35, 7.54], [1.02, 1.85, 3.56], [4.68, 7.95, 5.25], [3.09, 6.83, 2.58], [8.87, 5.72, 10.22], [0.0, 4.99, 7.24], [6.93, 3.72, 1.79], [2.02, 4.86, 10.27], [5.49, 5.77, 10.03], [0.11, 7.34, 4.7]]}}, "density": {"method": "The volume that VASP's r²SCAN+rVV10 gave after the learned potential's quench.", "known_error": "It was 4% from the measured density (root mean square) in 45 oxide glasses and dense films.", "g_per_cm3": 4.71}, "thermal_conductivity": {"method": "Calculated by the harmonic theory of Allen and Feldman, in r²SCAN+rVV10 without spin, by our plane-wave PAW DFT code. That relaxed the cell's atoms again at its volume, to 0.003 eV/Å, and found its force constants by perturbation theory, at 500 eV and Γ. They were interpolated to 4×4×4 wavevectors, with the long-ranged forces of the Born charges. A mode's diffusivity sums its couplings to the others by the heat flux, and we gave that sum's delta function a Gaussian's standard deviation of 1.2 meV, which is four spacings of the lower half of the modes. The modes have Bose–Einstein statistics, and the structure is frozen at every temperature. Anharmonicity, the long free paths of sound waves, any electrons' heat and a film's interfaces are left out.", "known_error": "It usually reads low, and it failed its check on films. For about 55 bulk oxide glasses at room temperature, it gave a median 0.8 of the measured value, and 0.65 to 1.1 for eight in ten. About a quarter of those were measured as diffusivities, which we multiplied by our own heat capacities. For 19 oxide and nitride films the median was 0.8 too, but that range was 0.5 to 1.6, and it predicted the changes between one laboratory's films no better than assuming none. In–Zn and In–Ga–Zn oxides read 0.45 to 0.75, and no oxide of Hf or Zr could be checked. Other temperatures are nearly unchecked, and the cold values can be much lower still, as Si₃N₄'s was at 100 K.", "at_300_k_w_per_m_k": 1.01, "along_x_y_and_z_at_300_k_w_per_m_k": [1.02, 1.04, 0.955], "by_temperature_w_per_m_k": {"100 K": 0.463, "150 K": 0.667, "200 K": 0.818, "250 K": 0.927, "300 K": 1.01, "400 K": 1.1, "500 K": 1.16, "600 K": 1.19}}, "dielectric_response": {"method": "Perturbation theory in r²SCAN+rVV10 by our DFT code, on a shifted 2×2×2 mesh, with the ions' part from the harmonic modes at Γ. One soft mode can dominate that part in a cell.", "known_error": "These weren't themselves checked against measurements. In 356 oxide cells both constants were a median 2% above those of a method in VASP, whose static constant erred by about 25% against measured oxides. That one was 1.6 to 1.8 times too high for five of nine films with much La or Zr, and only 0.4 to 0.6 of the four highest measured constants, those of Nb₂O₅, SrTa₂O₆, LaLuO₃ and a bismuth borate.", "electronic_dielectric_constant": 4.05, "static_dielectric_constant": 17.2, "mean_born_charges_e": {"Al": 2.93, "O": -2.35, "Zr": 5.0}}, "run_times": ["r²SCAN+rVV10 relaxation, perturbation theory with a field and Allen–Feldman sums in our DFT code (102 atoms): 492 s on 16 vCPUs (AMD EPYC)."]}